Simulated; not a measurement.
{"formula": "LiInTe2", "space_group": "I-42d", "property": "relaxed structure and ground state", "method": {"name": "vdW-DF-cx", "program": "VASP 6.6.1", "in_general": "The crystal is relaxed with density functional theory in VASP, a plane-wave PAW code, using vdW-DF-cx, a nonlocal van der Waals functional, with spin. DFT starts from a learned potential's guess (PET-MAD or PET-OMat) where that lies near the starting structure, and from the starting structure too where the guess goes far. A few collinear magnetic orders are tried wherever a moment survives, and the relaxation keeps the starting symmetry unless such an order lowers it. All this is at 0 K, for perfectly ordered crystals, without zero-point energy, spin–orbit coupling or a Hubbard U. VASP gives the energies, forces and stresses, and our own optimiser moves the atoms and the cell, with the stress corrected for the finite cutoff.", "caveats": ["Spin–orbit coupling, which is left out, may narrow this gap. In our tests on 257 tellurides, pooled over methods from PBE and r²SCAN to hybrids and G₀W₀, it took 0.2 eV off the gap in the median, and up to 0.6."]}, "structure": {"cell": {"a": 6.486, "c": 12.628}, "sites": [["Li", "4a", 0, 0, 0], ["In", "4b", 0, 0, 0.5], ["Te", "8d", 0.2436, 0.25, 0.125]], "relaxed_in": "vdW-DF-cx", "starting_structure": "a calculated one from the Materials Project", "before_relaxation": {"space_group": "I-42d", "cell": {"a": 6.487, "c": 12.648}, "sites": [["Li", "4a", 0, 0, 0], ["In", "4b", 0, 0, 0.5], ["Te", "8d", 0.2435, 0.25, 0.125]]}}, "values": {"volume_Å3_per_atom": 33.2, "density_g_per_cm3": 4.71, "formation_energy_eV_per_atom": -0.562, "band_gap_eV": 1.43, "least_direct_gap_eV": 1.43, "magnetic_order": "none"}, "notes_on_the_results": {"notes": ["Relaxed LiInTe₂: space group I-42d, 8 atoms in the primitive cell, 33.20 Å³ per atom, 4.71 g/cm³", "Neighbours: Li has 4 Te at 2.76 Å [LiTe₄ tetrahedron]. In has 4 Te at 2.81 Å [InTe₄ tetrahedron]. Te has 2 Li at 2.76 Å and 2 In at 2.81 Å.", "Formation energy: −0.562 eV per atom, from bcc Li (space group Im-3m), tetragonal In (space group I4/mmm) and trigonal Te (space group P3_121).", "Magnetism: no moments survive from a start with parallel spins.", "Band gap (vdW-DF-cx): 1.43 eV, direct, at Γ. Spin–orbit coupling, which is left out, may narrow this gap. In our tests on 257 tellurides, pooled over methods from PBE and r²SCAN to hybrids and G₀W₀, it took 0.2 eV off the gap in the median, and up to 0.6."]}, "run_times": {"this_calculation": ["VASP, vdW-DF-cx single point, 2 runs (8 atoms): 30 s (16 k-points, spin-polarised, light settings) and 44 s (75 k-points) on 16 vCPUs (AMD EPYC).", "The learned potential PET-OMat, finite-difference Hessian to precondition DFT's relaxation (8 atoms): 7 s on 4 vCPUs (Intel Xeon).", "VASP, vdW-DF-cx relaxation (8 atoms, 16 k-points, 3 steps): 81 s on 16 vCPUs (AMD EPYC).", "VASP, vdW-DF-cx single point with band energies (8 atoms, 32 k-points, bands at 42 k-points): 88 s on 16 vCPUs (Intel Xeon).", "Together these used 65 vCPU-minutes."]}}